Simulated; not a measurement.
{"series": "Exchange of Cl in MoCl4Z2 (Z neutral) with H2, in the gas", "what_changes": "the ligand Z, which stays", "about": "These values are gathered from the members' own records, and the series may have further members that aren't given here. A pair of members is compared in the methods that have both. The methods disagree on it if two put it in opposite orders, each by more than any stated margin, and it's otherwise too close to tell if one is within that margin. Signs are counted likewise. A percentage is null where the mean size is within the margin. Agreement between methods doesn't show that they're right.", "quantities": [{"quantity": "the reaction's enthalpy at 298 K, in kJ/mol", "methods_and_checks": ["Single points, in Gaussian bases, on PBE0-D3(BJ) structures, with shared vibrational and spin–orbit terms. CCSD(T) is in a triple-zeta basis, with MP2's correction to quadruple zeta. A member may never have been made. The check that follows covers only the members that are marked as within it. On 30 measured exchange enthalpies (nearly all the mean, per ligand, of replacing all of a centre's halides, methyls or hydrides with HF or water), ωB97M-V is off by a mean of 5 kJ/mol (11%), and passes the marks that were set beforehand."], "members": [{"member": "MoCl4(PMe3)2 (Z = PMe3, trimethylphosphine)", "ωB97M-V": 82.8, "PBE0-D3(BJ)": 80.7, "r²SCAN-D4": 93.8, "ωB97M(2)": 87.2}, {"member": "MoCl4(NCMe)2 (Z = NCMe, acetonitrile)", "ωB97M-V": 92.2, "PBE0-D3(BJ)": 98.3, "r²SCAN-D4": 112.7, "ωB97M(2)": 100.4, "CCSD(T)": 92.3}, {"member": "MoCl4(thf)2 (Z = thf, tetrahydrofuran)", "ωB97M-V": 107.3, "PBE0-D3(BJ)": 113.0, "r²SCAN-D4": 122.6, "ωB97M(2)": 117.3}], "agreement": {"margin": 4.0, "all methods": {"on_each_member's_sign": {"agree": 3, "disagree": 0}, "on_each_pair's_order": {"agree": 3, "disagree": 0}}, "PBE0-D3(BJ) against ωB97M-V": {"on_each_member's_sign": {"agree": 3, "disagree": 0}, "on_each_pair's_order": {"agree": 3, "disagree": 0}, "mean_difference": 3.23, "mean_absolute_difference_as_percent_of_the_mean_size": 4.9, "mean_absolute_difference_in_changes_between_members_as_percent_of_their_mean_size": 33.5}, "r²SCAN-D4 against ωB97M-V": {"on_each_member's_sign": {"agree": 3, "disagree": 0}, "on_each_pair's_order": {"agree": 3, "disagree": 0}, "mean_difference": 15.6, "mean_absolute_difference_as_percent_of_the_mean_size": 16.6, "mean_absolute_difference_in_changes_between_members_as_percent_of_their_mean_size": 38.8}, "ωB97M(2) against ωB97M-V": {"on_each_member's_sign": {"agree": 3, "disagree": 0}, "on_each_pair's_order": {"agree": 3, "disagree": 0}, "mean_difference": 7.53, "mean_absolute_difference_as_percent_of_the_mean_size": 8.0, "mean_absolute_difference_in_changes_between_members_as_percent_of_their_mean_size": 22.9}}}, {"quantity": "the saddle point's enthalpy over the separate reactants at 298 K, in kJ/mol", "methods_and_checks": ["Single points, in Gaussian bases, on PBE0-D3(BJ) structures, with shared vibrational and spin–orbit terms. CCSD(T) is in a triple-zeta basis, with MP2's correction to quadruple zeta. A member may never have been made. The check that follows covers only the members that are marked as within it. A check on 9 measured activation energies (of β-hydride elimination from alkyls of B, Al and Ga, and of the decay of SiH4, Si2H6 and GeH4) missed its marks, as only 5 gave a saddle in PBE0. With ωB97M-V added for such saddles, 9 of the same cases give one, and ωB97M-V is off by a mean of 10 kJ/mol (6.3%), and most on Si2H6, whose saddle lies under its products. Its changes between like molecules are 83% off, and too few are clear for a verdict. Any complex of the two reactants isn't calculated here. Where a Lewis acid meets a base such as NH3 or H2O, the barrier from their complex can be higher by 100 kJ/mol or more."], "members": [{"member": "MoCl4(PMe3)2 (Z = PMe3, trimethylphosphine)", "note": "Oxidative addition followed by reductive elimination, a common path on a centre with d electrons to spare, wasn't searched.", "ωB97M-V": 99.4, "PBE0-D3(BJ)": 104.1, "r²SCAN-D4": 112.6, "ωB97M(2)": 105.1}, {"member": "MoCl4(NCMe)2 (Z = NCMe, acetonitrile)", "note": "Oxidative addition followed by reductive elimination, a common path on a centre with d electrons to spare, wasn't searched.", "ωB97M-V": 132.7, "PBE0-D3(BJ)": 125.9, "r²SCAN-D4": 131.3, "ωB97M(2)": 138.5, "CCSD(T)": 132.1}, {"member": "MoCl4(thf)2 (Z = thf, tetrahydrofuran)", "note": "Oxidative addition followed by reductive elimination, a common path on a centre with d electrons to spare, wasn't searched.", "ωB97M-V": 131.3, "PBE0-D3(BJ)": 128.1, "r²SCAN-D4": 128.0, "ωB97M(2)": 139.4}], "agreement": {"margin": 4.0, "all methods": {"on_each_member's_sign": {"agree": 3, "disagree": 0}, "on_each_pair's_order": {"agree": 2, "disagree": 0, "too_close_to_tell": 1}}, "PBE0-D3(BJ) against ωB97M-V": {"on_each_member's_sign": {"agree": 3, "disagree": 0}, "on_each_pair's_order": {"agree": 2, "disagree": 0, "too_close_to_tell": 1}, "mean_difference": -1.77, "mean_absolute_difference_as_percent_of_the_mean_size": 4.0, "mean_absolute_difference_in_changes_between_members_as_percent_of_their_mean_size": 34.5}, "r²SCAN-D4 against ωB97M-V": {"on_each_member's_sign": {"agree": 3, "disagree": 0}, "on_each_pair's_order": {"agree": 2, "disagree": 0, "too_close_to_tell": 1}, "mean_difference": 2.83, "mean_absolute_difference_as_percent_of_the_mean_size": 4.9, "mean_absolute_difference_in_changes_between_members_as_percent_of_their_mean_size": 49.5}, "ωB97M(2) against ωB97M-V": {"on_each_member's_sign": {"agree": 3, "disagree": 0}, "on_each_pair's_order": {"agree": 2, "disagree": 0, "too_close_to_tell": 1}, "mean_difference": 6.53, "mean_absolute_difference_as_percent_of_the_mean_size": 5.4, "mean_absolute_difference_in_changes_between_members_as_percent_of_their_mean_size": 7.2}}}]}